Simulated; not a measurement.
{"formula": "Ca2Mg2As3", "space_group": "C2/m", "property": "refractive index and optical absorption", "method": {"name": "r²SCAN by independent particles, moved to HSE06's gap, without excitons, local fields, phonons or spin–orbit coupling", "program": "dft", "known_error": "In our tests on 54 crystals with direct gaps over 1.2 eV, it missed the refractive index measured below the gap by 3% on average, while Abbe numbers were about a quarter too high, and absorption near the edge was often only half the measured."}, "notes": ["Local fields, which are strong in a molecule or a molecular ion, would lower the index most along its bonds, and can halve the birefringence.", "The onsets share the error of HSE06's gap. In our tests on 150 semiconductors to which it gave 1 to 4 eV, HSE06 missed the measured gap by 0.3 eV on average, and was up to about 1 eV too narrow in ionic ones.", "Coordinates of k are in the reciprocal axes of the conventional cell."], "caution": "Some of these results are doubtful; see the notes after them.", "values": {"refractive_index_at_long_wavelengths": 2.92, "electronic_permittivity": 8.53, "refractive_index_at_589_nm": 3.44, "refractive_index_at_589_nm_by_polarisation": {"at 22° from a": 3.21, "along b": 3.25, "at 58° from c": 3.82}, "birefringence_at_long_wavelengths": 0.259, "birefringence_at_589_nm": 0.609, "abbe_number": null, "onset_of_direct_absorption_at_1_per_μm_eV": 1.61, "onset_above_band_gap_eV": 0.58, "onset_of_direct_absorption_at_10_per_μm_eV": 2.33, "direct_absorption_at_589_nm_per_μm": 6.3, "efficiency_of_an_ideal_solar_cell_0.5_μm_thick_by_direct_absorption_percent": 19.3}, "structure": {"cell": {"a": 15.812, "b": 4.328, "c": 11.949, "beta": 125.87}, "sites": [["Ca", "4i", 0.1178, 0, 0.4683], ["Ca", "4i", 0.2314, 0, 0.8289], ["Mg", "4i", 0.0876, 0, 0.1591], ["Mg", "4i", 0.4527, 0, 0.1828], ["As", "4i", 0.1261, 0, 0.9732], ["As", "4i", 0.3456, 0, 0.6874], ["As", "4i", 0.4174, 0, 0.3791]], "relaxed_in": "r²SCAN", "starting_structure": "a calculated one from the Alexandria database"}, "ground_state": {"method": "r²SCAN", "program": "dft", "energy_above_hull_meV_per_atom": 45, "magnetic_order": "none"}, "notes_on_the_results": {"notes": ["Every transition is moved up by 0.30 eV, which makes the least direct gap 1.16 eV, as in HSE06. The band gap in HSE06 is 1.04 eV, and without phonons nothing is absorbed between the two.", "The transition across r²SCAN's least direct gap, at the zone-boundary point k = (1, 0, −0.5), is weak: its Kane energy 2|p|²/m is 0.11 eV, as a mean over polarisations. The first transition at that point whose mean Kane energy is 1 eV or more lies 0.65 eV higher.", "Direct absorption that is under 1 per μm, but can still matter in a thick piece, begins at the least direct gap of 1.16 eV.", "Some polarisation reaches 1 per μm at 1.41 eV, and at 1.80 eV all of them do, a spread of 0.40 eV. The first polarisation lies along b and the last at 3° from c, 90° apart. In between, the strongest absorption falls back to 1.7 per μm, at 1.76 eV.", "Up to 8 eV, the mean ε₂, smoothed, has a peak of 14 at 4.8 eV.", "Light of 589 nm lies above the direct gap, so the index there is the real part of a complex one, which we haven't tested and which can change fast with the wavelength. The mean index rises by 0.0280 from 656 to 486 nm, for an Abbe number of 87.0, which doesn't count, since the crystal absorbs at or near those wavelengths.", "Sunlight (AM1.5G) offers 46.3 mA/cm² above the band gap of 1.04 eV, of which a film 500 nm thick on a mirror, with no reflection at its front, absorbs 28.6 by direct transitions. With only the radiative loss of a perfect absorber with that gap, a film's efficiency would be 19.3%.", "The remaining notes are on the crystal's structure and ground state.", "At its size, the gap in r²SCAN is typically 20 to 40% too narrow, by our tests, and can be under half the real one."]}, "run_times": {"this_property": ["HSE06 single point with band energies (14 atoms, 54 k-points, bands at 7 k-points): 55 s on 16 vCPUs (AMD EPYC).", "r²SCAN single point with independent-particle optics, 2 runs (14 atoms, 108 k-points): 36 s (1 k-point for the optics, 41 empty bands) and 16 min (82 empty bands) on 4 vCPUs (AMD EPYC).", "Together these used 82 vCPU-minutes."]}}